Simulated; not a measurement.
{"formula": "C17H15N3OS", "space_group": "P-1", "property": "effective masses", "method": {"name": "r²SCAN+rVV10 without spin–orbit coupling or phonons, as the bare bands' conductivity masses, averaged over each edge's carriers at 300 K", "program": "The DFT code and BoltzTraP2 26.3.1"}, "notes": ["A carrier's mass is the harmonic mean over directions.", "The distance to the next band is the least at one k-point, among the states within 0.1 eV of the edge.", "A density-of-states mass gives the effective density of states at 300 K, and can lie under the conductivity mass where a band isn't parabolic.", "Values are capped at 50 mₑ. A heavier mass is only rough, and the interpolation's noise can make it far too light.", "Coordinates of k are in the reciprocal axes of the conventional cell.", "The remaining notes are on the crystal's structure and ground state.", "In a crystal of molecules, the gap in r²SCAN+rVV10 was typically 35 to 45% narrower than by G₀W₀ in our tests."], "values": {"electron_mass_mₑ": 7.0, "electron_masses_by_direction_mₑ": {"at 6° from [11−1]": 4.1, "at 28° from a": 5.8, "at 31° from the normal to the ac plane": "over 50"}, "electron_density_of_states_mass_mₑ": 6.7, "effective_density_of_conduction_states_at_300_K_per_cm3": 4.4e+20, "conduction_bottom_at": "zone-boundary point k = (0.5, 0, 0.5)", "distance_to_the_next_conduction_band_eV": 0.13, "hole_mass_mₑ": 14, "hole_masses_by_direction_mₑ": {"at 12° from the normal to the bc plane": 9.2, "at 4° from [01−1]": 15, "at 19° from [111]": 23}, "hole_density_of_states_mass_mₑ": 9.6, "effective_density_of_valence_states_at_300_K_per_cm3": 7.5e+20, "valence_top_at": "Γ", "distance_to_the_next_valence_band_eV": 0.0}, "structure": {"cell": {"a": 7.392, "b": 8.185, "c": 12.571, "alpha": 86.15, "beta": 84.4, "gamma": 64.02}, "sites": [["C", "2i", -0.0002, 0.1432, 0.1268], ["C", "2i", 0.0099, 0.2794, 0.0469], ["C", "2i", 0.0852, 0.9556, 0.7247], ["C", "2i", 0.1384, 0.1134, 0.5615], ["C", "2i", 0.1783, 0.9499, 0.6181], ["C", "2i", 0.2161, 0.1155, 0.4572], ["C", "2i", 0.2784, 0.3341, 0.7446], ["C", "2i", 0.3001, 0.2806, 0.2776], ["C", "2i", 0.3069, 0.4292, 0.2201], ["C", "2i", 0.3036, 0.7875, 0.5681], ["C", "2i", 0.3382, 0.9524, 0.404], ["C", "2i", 0.3824, 0.7895, 0.4636], ["C", "2i", 0.4126, 0.1029, 0.2407], ["C", "2i", 0.4245, 0.4063, 0.1241], ["C", "2i", 0.4641, 0.7677, 0.9142], ["C", "2i", 0.4696, 0.9167, 0.8563], ["C", "2i", 0.4974, 0.777, 0.2428], ["H", "2i", 0.0389, 0.2408, 0.5987], ["H", "2i", 0.0694, 0.215, 0.9703], ["H", "2i", 0.1061, 0.3382, 0.0716], ["H", "2i", 0.1405, 0.6109, 0.9622], ["H", "2i", 0.19, 0.2615, 0.7758], ["H", "2i", 0.2149, 0.5653, 0.2493], ["H", "2i", 0.2239, 0.4613, 0.7867], ["H", "2i", 0.2485, 0.369, 0.6608], ["H", "2i", 0.3393, 0.6591, 0.6109], ["H", "2i", 0.3667, 0.793, 0.9876], ["H", "2i", 0.379, 0.0503, 0.8879], ["H", "2i", 0.4278, 0.5246, 0.0814], ["H", "2i", 0.4125, 0.7015, 0.2736], ["H", "2i", 0.4803, 0.6607, 0.4281], ["H", "2i", 0.4668, 0.8061, 0.1588], ["O", "2i", 0.1085, 0.7986, 0.7782], ["N", "2i", 0.0283, 0.9025, 0.2189], ["N", "2i", 0.0832, 0.9677, 0.1222], ["N", "2i", 0.4064, 0.9511, 0.2966], ["S", "2i", 0.1345, 0.3294, 0.3929]], "relaxed_in": "r²SCAN+rVV10", "starting_structure": "a measured one from the Crystallography Open Database"}, "ground_state": {"method": "r²SCAN+rVV10", "program": "dft", "energy_above_hull_meV_per_atom": 220, "magnetic_order": "none"}, "notes_on_the_results": {"notes": ["Electrons, whose edge lies at the zone-boundary point k = (0.5, 0, 0.5): 4.12 mₑ at 6° from [11−1], 5.80 at 28° from a and 74 at 31° from the normal to the ac plane, with a harmonic mean of 7.00. Their density-of-states mass, with all bands and valleys, is 6.70 mₑ. At the edge's own wavevector, the next band lies 0.35 eV higher. Among the states within 0.1 eV of the edge, that vertical distance falls to about 0.13 eV.", "The remaining notes are on the crystal's structure and ground state.", "Its volume ends 7% smaller than in the measured structure from which it began. The calculation leaves out thermal and zero-point expansion."], "on_the_method": {"known_error": "We have no test on crystals of molecules or on bands as narrow as its electrons' and holes', whose masses depend strongly on the functional, and whose real carriers often hop as small polarons."}}, "run_times": {"this_property": ["r²SCAN+rVV10 single point with band energies, 5 runs (74 atoms, 18 k-points): from 17 s (bands at 2 k-points) to 2.5 min (bands at 320 k-points) on 16 vCPUs, summing to 6.2 min.", "BoltzTraP2, band interpolation and Boltzmann transport (74 atoms, 4 bands, 283 irreducible k-points): 3 s on 4 vCPUs (AMD EPYC).", "Together these used 1.7 vCPU-hours."]}}